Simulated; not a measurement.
{"conductor": "Al (fcc)", "grain_boundary": "asymmetric 46.4° boundary (12 -11 5)/(16 -3 -5) (Σ29)", "series": ["Asymmetric high-angle grain boundaries in Al (fcc)", "The asymmetric 46.4° boundary (12 -11 5)/(16 -3 -5) (Σ29) in cubic conductors"], "method_of_the_energies": "Plane-wave PAW DFT in our DFT code, at 0 K, without vibrations or spin–orbit coupling. The periodic cell has 270 atoms, and two boundaries about 16 Å apart, which an inversion makes alike. r²SCAN relaxed its atoms (to 0.015 eV/Å, on a coarser mesh, and without the program's test for saddles) and its third vector. The energies are single points on a mesh of 186 k-points in the whole zone, in 3 layers along the normal, with a Gaussian smearing of 0.15 eV extrapolated to none, and with the search for lower electronic states on. Those in PBEsol and RPBE are on r²SCAN's structures, scaled evenly to each method's own bulk volume. The plane waves fade out smoothly around 450 eV in r²SCAN, 450 eV in PBEsol and 450 eV in RPBE. The boundary's energy is the excess over the perfect crystal, on the same k-points in the plane, so that much of their error cancels.", "method_of_the_resistance": "Landauer transmission at zero bias between two semi-infinite perfect crystals, from plane-wave PAW DFT in our DFT code, in r²SCAN, PBEsol and LAK (the meta-GGA of Lebeda, Aschebrock and Kümmel), all on one structure. The junction's potential comes from a slab of 391 atoms, with about 15 Å or more of each crystal, k-points that span 38 Å or more, a Gaussian smearing of 0.1 eV and no search for lower electronic states. Each crystal's potential comes from a bulk run of its own. The plane waves fade out smoothly around 300 eV in r²SCAN, 300 eV in PBEsol and 570 eV in LAK. The conductance per area, G, is averaged over the electrons' energies at 300 K, with the atoms at rest, and is summed over 34 inequivalent k-points in r²SCAN, on a fixed mesh of 8×8. With G₁ and G₂ the perfect crystals' ballistic conductances, the specific resistance is 1/G − (1/G₁ + 1/G₂)/2, a formula that takes the arriving electrons' directions to be randomised. 1 fΩ m² is 10⁻¹⁵ Ω m². The junction is one boundary of the periodic cell, cut midway to the next on each side, and not relaxed again. The program's second, refined self-consistent run was left out.", "structure_found_by": "Learned potentials only proposed the structures. 2 independent searches, and one more from their best, made 1,686 trials on the learned NEP89 and PET-MAD-XS, many with annealing, that varied the grains' slide and the boundary's number of atoms. The learned PET-MAD ranked the best. r²SCAN relaxed 5 candidates, and this is the lowest that ended soundly, as the relaxation's mesh ranked them. No larger repeat was tried, and the search kept the boundary to a layer about 10 Å thick.", "tests": "These tests began from our usual meshes, which have a single layer of k-points along the normal. We tested one randomly drawn high-angle boundary in each of nine conductors, in r²SCAN. Grains about 1.7 times as thick changed the energy by at most 3%. Outside MoSi2, they changed the resistance by 4% in Cu and by under 2% in the rest. In six, 18 Å of each crystal in place of 11, and a finer sum over k-points, each changed the resistance by under 1%. MoSi2's changed by 7% with a longer slab and by 2% with a finer sum. Searches twice as long, from other seeds, changed the energy by at most 1.9% for eight boundaries in elemental metals and eight in compounds, but two of their resistances by 5 and 9%. For one boundary each in CoAl, RhAl, IrAl, NiSi and NiSi2, 22 Å of each crystal in place of 15 changed the resistance by at most 0.4%, though a crystal's potential had strayed by up to 0.5 eV. On 15 ordered grain boundaries in 11 conductors, 25 Å of each crystal in the slab changed the resistance by at most 0.5%. As a second code, SIESTA with TBtrans repeated 21 of our smaller general boundaries and faults in PBEsol, on the same structures and by the same formula. Of those, 9 had guests, and all were drawn at random. Our DFT code's whole resistance differed from SIESTA's by a median 0.9%, and by at most 19%.", "lab_check": "This method missed its lab check. As a share of what measured polycrystals show for each boundary crossed, which is itself uncertain by up to twofold, the median resistance of three to five clean general boundaries was about 110% in Al, 30% in Cu and 30% in Ni. Against less certain measurements it was about 110% in Ag, 50% in Au and 90% in Mo. In Zn the search gave too few boundaries to compare. Earlier studies by this method missed too, as real boundaries in bulk metals resisted more than the calculated ones. These energies haven't been compared with measurements.", "geometry": {"chosen": "At random, from the boundaries with unlike planes on the two sides that fit a small periodic cell, are turned by over 15° and lie over 10° from a symmetric one, leaving out those near Σ3 to Σ11. It stands for a general boundary, but isn't a draw from a real film's.", "lower grain": {"plane": "(12 -11 5)", "along_x": "[4 3 -3]"}, "upper grain": {"plane": "(16 -3 -5)", "along_x": "[0 5 -3]"}, "disorientation_deg": 46.4, "that_smallest_equivalent_rotation's_axis_from_the_boundary's_normal_deg": 90, "sigma": 29, "largest_strain_of_either_grain_in_the_plane_percent": 0.0, "r²SCAN_lattice_constants_A": [3.995, 3.995, 3.995]}, "energy_J_m2": {"r²SCAN": 0.64, "PBEsol": 0.54, "RPBE": 0.47}, "resistance": {"r²SCAN": {"specific_resistance_fOhm_m2": 0.316, "conductance_per_fOhm_m2": 0.9791, "perfect_crystal's_ballistic_conductance_per_fOhm_m2": {"lower grain": 1.39, "upper grain": 1.45}, "percent_of_channels_reflected": {"lower grain": 29.5, "upper grain": 32.4}, "percent_that_must_reflect_for_want_of_a_channel_at_the_same_wavevector_of_this_cell": {"lower grain": 3.0, "upper grain": 7.0}, "change_in_the_resistance_on_every_other_k_point_percent": -2.9}, "PBEsol": {"specific_resistance_fOhm_m2": 0.289, "conductance_per_fOhm_m2": 1.045, "perfect_crystal's_ballistic_conductance_per_fOhm_m2": {"lower grain": 1.47, "upper grain": 1.53}, "percent_of_channels_reflected": {"lower grain": 28.9, "upper grain": 31.5}, "percent_that_must_reflect_for_want_of_a_channel_at_the_same_wavevector_of_this_cell": {"lower grain": 3.0, "upper grain": 6.0}, "change_in_the_resistance_on_every_other_k_point_percent": -1.2}, "LAK": {"specific_resistance_fOhm_m2": 0.322, "conductance_per_fOhm_m2": 0.9596, "perfect_crystal's_ballistic_conductance_per_fOhm_m2": {"lower grain": 1.36, "upper grain": 1.42}, "percent_of_channels_reflected": {"lower grain": 29.4, "upper grain": 32.3}, "percent_that_must_reflect_for_want_of_a_channel_at_the_same_wavevector_of_this_cell": {"lower grain": 3.0, "upper grain": 7.0}, "change_in_the_resistance_on_every_other_k_point_percent": -2.9}}, "its_range_across_methods_as_percent_of_their_mean": 10.4, "resistivity_that_one_such_boundary_across_a_line_every_10_nm_would_add_uOhm_cm": {"r²SCAN": 3.16, "PBEsol": 2.89, "LAK": 3.22}, "resistance_over_that_of_a_wall_that_scatters_every_electron_at_random": {"r²SCAN": 0.45, "PBEsol": 0.43, "LAK": 0.45}, "copper_by_the_same_methods": {"of": "the same boundary", "specific_resistance_fOhm_m2": {"r²SCAN": 0.18, "PBEsol": 0.18, "LAK": 0.185}, "this_one's_over_that": {"r²SCAN": 1.8, "PBEsol": 1.6, "LAK": 1.7}}, "another_form_of_this_boundary": {"about": "In r²SCAN, the next form, as the relaxation's mesh ranked them.", "energy_J_m2": 0.65, "specific_resistance_fOhm_m2": 0.328}, "the_boundary": {"about": "In r²SCAN, against the perfect crystal with as many atoms. An atom is disturbed if its dozen or so nearest neighbours lie, as a root mean square, over 0.28 Å from their places on either side.", "repeat's_area_A2": 135.9, "excess_volume_A3_per_A2": 0.38, "disturbed_atoms_per_nm2": 31.6, "thickness_of_their_layer_A": 6.1, "change_in_pairs_within_3.41_A_per_nm2": {"Al–Al": -15.5}, "shortest_distances_A": {"Al–Al": {"here": 2.59, "in_the_bulk": 2.82}}, "roomiest_hole's_distance_to_its_atoms_A": {"here": 2.26, "in_the_bulk": 2.0}}, "structure": {"repeat_in_the_plane_A": [[11.6463, 0.0, 0.0], [2.7403, 11.6665, 0.0]], "lower_crystal": {"fills_the_heights_below_A": 0.0, "vectors_A": [[11.6463, 0.0, 0.0], [2.7403, 11.6665, 0.0], [2.3978, 1.4885, 0.1173]], "atoms_A": [["Al", 5.994, 5.089, -0.059]]}, "atoms_between_A": [["Al", 8.396, 6.582, 0.068], ["Al", 10.784, 8.074, 0.156], ["Al", 13.175, 9.579, 0.24], ["Al", 3.944, 11.042, 0.43], ["Al", 3.595, 0.863, 0.571], ["Al", 5.985, 2.343, 0.647], ["Al", 8.402, 3.838, 0.786], ["Al", 10.799, 5.331, 0.9], ["Al", 13.176, 6.828, 0.954], ["Al", 3.935, 8.306, 1.08], ["Al", 6.352, 9.793, 1.237], ["Al", 8.729, 11.277, 1.36], ["Al", 8.396, 1.107, 1.431], ["Al", 10.815, 2.584, 1.63], ["Al", 1.552, 4.049, 1.742], ["Al", 3.937, 5.559, 1.819], ["Al", 6.334, 7.071, 1.9], ["Al", 8.728, 8.549, 2.076], ["Al", 11.117, 10.045, 2.146], ["Al", 13.551, 11.545, 2.265], ["Al", 1.523, 1.344, 2.525], ["Al", 3.935, 2.81, 2.582], ["Al", 6.333, 4.314, 2.599], ["Al", 8.748, 5.815, 2.766], ["Al", 11.115, 7.324, 2.887], ["Al", 13.512, 8.812, 2.89], ["Al", 4.33, 10.266, 3.093], ["Al", 3.926, 0.091, 3.303], ["Al", 6.36, 1.549, 3.342], ["Al", 8.797, 3.058, 3.468], ["Al", 1.865, 6.053, 3.601], ["Al", 11.168, 4.559, 3.625], ["Al", 4.285, 7.528, 3.789], ["Al", 6.657, 9.034, 3.97], ["Al", 8.777, 0.365, 4.071], ["Al", 9.049, 10.509, 4.101], ["Al", 6.641, 6.298, 4.533], ["Al", 4.263, 4.736, 4.557], ["Al", 1.899, 3.276, 4.565], ["Al", 11.091, 1.836, 4.588], ["Al", 8.989, 7.797, 4.826], ["Al", 11.439, 9.373, 4.863], ["Al", 13.995, 10.735, 4.866], ["Al", 6.771, 3.517, 5.188], ["Al", 1.884, 0.594, 5.319], ["Al", 4.405, 1.963, 5.329], ["Al", 9.114, 5.036, 5.446], ["Al", 2.179, 8.059, 5.459], ["Al", 11.326, 6.681, 5.613], ["Al", 4.599, 9.483, 5.893], ["Al", 7.016, 10.946, 6.07], ["Al", 6.943, 0.708, 6.078], ["Al", 2.022, 5.457, 6.218], ["Al", 11.454, 3.927, 6.413], ["Al", 4.579, 6.576, 6.532], ["Al", 9.592, 0.0, 6.634], ["Al", 6.874, 8.248, 6.746], ["Al", 9.405, 9.646, 6.914], ["Al", 9.027, 2.649, 6.931], ["Al", 6.982, 5.487, 7.045], ["Al", 3.568, 3.543, 7.279], ["Al", 12.067, 8.836, 7.443], ["Al", 11.778, 1.406, 7.585], ["Al", 6.234, 2.769, 7.658], ["Al", 9.105, 6.941, 7.728], ["Al", 3.109, 8.323, 7.888], ["Al", 2.866, 0.852, 7.937], ["Al", 11.648, 6.133, 8.256], ["Al", 5.541, 0.154, 8.392], ["Al", 2.641, 5.685, 8.746], ["Al", 10.944, 11.137, 8.758], ["Al", 13.765, 10.625, 8.822], ["Al", 5.044, 9.88, 8.84], ["Al", 5.243, 5.008, 8.938], ["Al", 8.101, 4.245, 9.082], ["Al", 10.77, 3.627, 9.089], ["Al", 7.703, 9.174, 9.221], ["Al", 1.819, 3.038, 9.38], ["Al", 10.395, 8.554, 9.572], ["Al", 4.529, 2.397, 9.743], ["Al", 13.084, 7.926, 9.924], ["Al", 7.301, 1.747, 9.987], ["Al", 10.025, 1.161, 10.071], ["Al", 4.33, 7.332, 10.095], ["Al", 7.058, 6.636, 10.158], ["Al", 1.173, 0.47, 10.245], ["Al", 9.774, 5.966, 10.43], ["Al", 6.612, 11.48, 10.571], ["Al", 12.464, 5.294, 10.777], ["Al", 9.326, 10.828, 10.903], ["Al", 3.555, 4.675, 11.097], ["Al", 12.112, 10.228, 11.122], ["Al", 3.241, 9.602, 11.268], ["Al", 6.313, 4.042, 11.278], ["Al", 9.07, 3.387, 11.483], ["Al", 5.991, 8.938, 11.514], ["Al", 11.779, 2.732, 11.643], ["Al", 8.696, 8.257, 11.776], ["Al", 2.847, 2.098, 11.91], ["Al", 11.418, 7.623, 12.065], ["Al", 5.596, 1.466, 12.175], ["Al", 2.548, 6.995, 12.293], ["Al", 8.353, 0.822, 12.412], ["Al", 5.306, 6.352, 12.518], ["Al", 11.101, 0.194, 12.581], ["Al", 8.028, 5.704, 12.713], ["Al", 4.922, 11.21, 12.816], ["Al", 10.754, 5.043, 12.973], ["Al", 7.655, 10.562, 13.095], ["Al", 1.835, 4.398, 13.242], ["Al", 10.403, 9.912, 13.346], ["Al", 4.589, 3.748, 13.49], ["Al", 13.16, 9.283, 13.559], ["Al", 7.335, 3.115, 13.708], ["Al", 4.255, 8.645, 13.779], ["Al", 10.078, 2.465, 13.927], ["Al", 6.993, 7.996, 14.019], ["Al", 1.157, 1.821, 14.142], ["Al", 9.724, 7.34, 14.268], ["Al", 3.893, 1.181, 14.392], ["Al", 12.471, 6.7, 14.511], ["Al", 6.642, 0.541, 14.634], ["Al", 3.569, 6.057, 14.748], ["Al", 12.132, 11.561, 14.859], ["Al", 6.311, 5.413, 14.974], ["Al", 3.22, 10.923, 15.081], ["Al", 9.044, 4.765, 15.206], ["Al", 5.955, 10.278, 15.318], ["Al", 11.781, 4.117, 15.447], ["Al", 8.703, 9.634, 15.561], ["Al", 2.873, 3.473, 15.691], ["Al", 11.447, 8.989, 15.802], ["Al", 5.62, 2.827, 15.934], ["Al", 2.538, 8.349, 16.028], ["Al", 8.361, 2.181, 16.162]], "upper_crystal": {"fills_the_heights_above_A": 16.208, "vectors_A": [[11.6463, 0.0, 0.0], [2.7403, 11.6665, 0.0], [-3.0828, 5.5114, 0.1173]], "atoms_A": [["Al", 5.278, 7.699, 16.267]]}}, "run_times": ["r²SCAN relaxation of the bulk, in our DFT code (1 atoms): 5 s on 16 vCPUs (AMD EPYC).", "search for the boundary's low forms, on the learned potentials NEP89, PET-MAD-XS and PET-MAD, 3 runs: 2,163 to 2,210 s each on 32 vCPUs (AMD EPYC).", "r²SCAN relaxation of a form of the boundary, in our DFT code, 5 runs (257 to 270 atoms): 20 to 29 s each on one H100.", "r²SCAN single points of the grains' perfect crystals, in our DFT code (1 atoms): 28 s on 16 vCPUs (Intel Xeon).", "r²SCAN single point of the bicrystal, in our DFT code, 2 runs (257 to 270 atoms): 79 to 99 s each on one H100.", "r²SCAN single points of the grains' perfect crystals, in our DFT code (1 atoms): 18 s on one H100.", "PBEsol relaxation of the bulk, in our DFT code (1 atoms): 5 s on 16 vCPUs (AMD EPYC).", "PBEsol single point of the bicrystal, in our DFT code (270 atoms): 65 s on one H100.", "PBEsol single points of the grains' perfect crystals, in our DFT code (1 atoms): 13 s on one H100.", "RPBE relaxation of the bulk, in our DFT code (1 atoms): 6 s on 16 vCPUs (AMD EPYC).", "RPBE single point of the bicrystal, in our DFT code (270 atoms): 67 s on one H100.", "RPBE single points of the grains' perfect crystals, in our DFT code (1 atoms): 16 s on one H100.", "r²SCAN transmission in our DFT code, 2 runs (385 to 391 atoms): 86 to 102 s each on one H100.", "PBEsol transmission in our DFT code (391 atoms): 92 s on one H100.", "LAK transmission in our DFT code (391 atoms): 446 s on one H100."]}